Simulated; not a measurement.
{"formula": "CaCN2", "space_group": "Pnma", "property": "surface energy and band edges", "of": {"face": "(0 1 1)", "termination": "N, with CaC at 0.60 Å beneath it as cut"}, "method": {"name": "r²SCAN on a slab, with HSE06 for the band edges that are marked so", "program": "dft", "known_error": "In our tests on ten faces, ionisation energies were on average 0.4 eV off in HSE06 and 0.8 in r²SCAN, and up to 1.1 and 1.7 too low (MgO), and seven faces' affinities 0.3 and 0.4 eV off on average, and up to 0.9 and 1.2; the surface energy is untested."}, "notes": ["The band edges are the crystal's own, and leave out the face's states in the gap.", "The cut breaks 10.7 Ca–N (2.47 Å) bonds per nm², for the two new faces together.", "The slab is bare and stoichiometric. A learned potential (PET-OMat) chose its cut and starting positions, from which r²SCAN relaxed it, with its middle held. A reconstruction may have been missed.", "The remaining notes are on the crystal's structure and ground state.", "The gap in r²SCAN is typically 20 to 30% too narrow, by our tests."], "caution": "Some of these results are doubtful; see the notes after them.", "structure": {"cell": {"a": 11.816, "b": 3.678, "c": 5.167}, "sites": [["Ca", "4c", 0.1303, 0.25, 0.0939], ["C", "4c", 0.3782, 0.25, 0.0964], ["N", "4c", 0.3236, 0.25, 0.8936], ["N", "4c", 0.4288, 0.25, 0.3036]], "relaxed_in": "r²SCAN", "starting_structure": "a calculated one from the Alexandria database", "slab": {"atoms": 96, "thickness_A": 18.0, "surface_cell": {"a": 6.34, "b": 11.82, "gamma": 90.0}}}, "values": {"surface_energy_J_per_m2": 0.52, "ionisation_energy_eV": 5.2, "electron_affinity_eV": 0.63, "ionisation_energy_hse06_eV": 5.71, "electron_affinity_hse06_eV": 0.32, "gap_at_face_eV": 4.22, "empty_surface_states_below_conduction_bottom_eV": 0.35, "tensile_surface_stress_averaged_over_directions_N_per_m": 0.0, "outer_atoms_move_out_from_slab_middle_A": {"N": -0.24}}, "ground_state": {"method": "r²SCAN", "program": "dft", "energy_above_hull_meV_per_atom": 9, "magnetic_order": "none"}, "notes_on_the_results": {"notes": ["The lowest of the face's empty states lies only 0.98 eV under the vacuum level, and so may reach well outside the face.", "The remaining notes are on the crystal's structure and ground state.", "The crystal lies 9 meV per atom above another structure of this formula, a measured one (COD 1539973) in space group R-3m."]}, "run_times": {"this_property": ["The learned potential PET-OMat, first guess at the structure, which DFT may not use (16 atoms): 13 s on 4 vCPUs (AMD EPYC).", "The learned potential PET-OMat, screening and relaxations of candidate slabs, 3 runs (at most 128 atoms): from 99 s (1 face) to 14 min (12 faces) on 16 vCPUs, summing to 17 min.", "r²SCAN relaxation in a fixed cell (16 atoms, 20 k-points, cell with vacuum, 4 steps): 24 s on 4 vCPUs (Intel Xeon).", "r²SCAN relaxation in a fixed cell, 7 runs (cell with vacuum): from 7 s (16 atoms, 20 k-points, 4 steps) to 72 s (64 atoms, 6 k-points, 4 steps) on 16 vCPUs (Intel Xeon), summing to 4.5 min.", "r²SCAN single point, 8 runs: from 8 s (16 atoms, 72 k-points) to 48 s (32 atoms, 24 k-points, cell with vacuum) on 4 vCPUs (Intel Xeon), summing to 2.4 min.", "r²SCAN single point, 7 runs (cell with vacuum): from 10 s (64 atoms, 4 k-points) to 50 s (96 atoms, 8 k-points) on 16 vCPUs, summing to 3.1 min.", "r²SCAN single point with band energies, 4 runs (cell with vacuum): from 28 s (32 atoms, 24 k-points, bands at 33 k-points) to 1.7 min (96 atoms, 8 k-points, bands at 14 k-points) on 16 vCPUs (Intel Xeon), summing to 4.6 min.", "r²SCAN single point with band energies, 2 runs (16 atoms, bands at 1 k-point): 9 s (30 k-points) and 9 s (32 k-points) on 4 vCPUs (Intel Xeon).", "HSE06 single point with band energies (16 atoms, 30 k-points, bands at 2 k-points): 11 s on 16 vCPUs (Intel Xeon).", "HSE06 single point, 4 runs (cell with vacuum): from 14 s (16 atoms, 12 k-points) to 87 s (48 atoms, 6 k-points) on 16 vCPUs (Intel Xeon), summing to 3.4 min.", "Together these used 9.1 vCPU-hours.", "These runs were for 4 cuts of its faces together."]}}